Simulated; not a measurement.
{"formula": "Sr2SnS3F2", "space_group": "Pnma", "property": "vacancy", "of": {"defect": "Sn vacancy", "charge": 0}, "method": {"name": "r²SCAN supercell, relaxed in a fixed cell", "program": "dft", "known_error": "In 25 pure metals the vacancy's energy was 0.3 eV from the measured one on average and up to 1.1 eV off, and five vacancies other than O's in compounds with a gap were 0.2 to 1.1 eV too low; no alloy or metallic compound was checked, and of magnetic compounds only two oxides, whose O vacancies were 0.3 and 0.9 eV too high."}, "notes": ["It is in a supercell of 128 atoms that repeats every 11.9 Å.", "In the compound the chemical potential of Sn is at most its element's, and wherever it is lower, the vacancy costs less by as much.", "Only the neutral defect was calculated, though in a crystal with a gap a charged one may cost less.", "The values leave out spin–orbit coupling.", "The remaining notes are on the crystal's structure and ground state.", "The gap in r²SCAN is typically 20 to 30% too narrow, by our tests."], "caution": "Some of these results are doubtful; see the notes after them.", "structure": {"cell": {"a": 5.967, "b": 18.898, "c": 5.975}, "sites": [["Sr", "8d", 0.2469, 0.073, -0.0024], ["Sn", "4c", 0.343, 0.25, 0.5727], ["S", "4c", 0.2511, 0.25, -0.0238], ["S", "8d", 0.2571, 0.6326, -0.0137], ["F", "8d", 0.0008, 0.4997, 0.2525]], "relaxed_in": "r²SCAN", "starting_structure": "a measured one from the Crystallography Open Database"}, "values": {"formation_energy_with_its_atom_put_in_its_element_eV": 2.76, "element_as": "grey Sn (space group Fd-3m)", "change_of_net_moment_muB": 0.0}, "ground_state": {"method": "r²SCAN", "program": "dft", "energy_above_hull_meV_per_atom": 0, "magnetic_order": "none"}, "notes_on_the_results": {"notes": ["With no atom moved, it would take 7.74 eV in a run without spin, and perhaps far less with spin.", "Relaxing moves the nearest atoms: 4 S by between 1.44 Å inwards and 0.46 Å outwards. The distances that shorten by 0.4 Å or more, to under 3.6 Å, are 2 S–S from 3.67 to 2.06 Å, 1 S–Sn from 3.54 to 2.71 Å, 2 S–Sn from 4.19 to 3.56 Å, 1 S–S from 4.03 to 3.51 Å and 1 S–S from 4.44 to 3.53 Å.", "The crystal's gap in r²SCAN is 2.53 eV, and the vacancy leaves no level deep in it, and no free electrons or holes. Its filled levels lie up to about 0.2 eV above the valence band.", "A learned potential (PET-OMat) gave DFT its first guess. It also pushed the atoms around this vacancy to look for other minima, and the lowest that it reached in that way led DFT to a higher form. From the undistorted crystal, DFT reached the same energy. Nine further starting structures for DFT had a new bond or two between the vacancy's anions, or one anion moved into the empty site. Those gave no clearly lower form. Also relaxed: the same site from a pushed guess, 0.13 eV higher (its largest move is S's 2.45 Å, its shortest new contact is S–S at 2.06 Å and its highest filled level lies about 0.9 eV above the valence band); the same site from a starting structure with bonded anions, 0.43 eV higher (its largest move is S's 1.41 Å, its shortest new contact is S–S at 2.05 Å and its highest filled level lies about 0.4 eV above the valence band); the same site from a starting structure with bonded anions, 0.73 eV higher (its largest move is S's 1.02 Å, its shortest new contact is S–S at 2.08 Å and its highest filled level lies about 1.0 eV above the valence band); the same site from a starting structure with bonded anions, 1.33 eV higher; the same site from a starting structure with bonded anions, 1.53 eV higher; the same site from a starting structure with bonded anions, 3.40 eV higher."]}, "run_times": {"this_property": ["The learned potential PET-OMat, relaxations of a supercell with a vacancy (127 atoms, 1 defect position): 89 s on 16 vCPUs (Intel Xeon).", "r²SCAN relaxation in a fixed cell, 14 runs (3 k-points): from 57 s (128 atoms, 5 steps) to 4.9 min (127 atoms, 16 steps) on 16 vCPUs (Intel Xeon), summing to 40 min.", "r²SCAN single point, 30 runs: from 23 s (32 atoms, 48 k-points) to 4.7 min (127 atoms, 3 k-points, spin-polarised) on 16 vCPUs, summing to 56 min.", "r²SCAN single point (32 atoms, 12 k-points): 29 s on 4 vCPUs (Intel Xeon).", "Together these used 26 vCPU-hours.", "Its runs, timed or not, include those on the perfect crystal, but not any shared ones behind its element's energy."]}}